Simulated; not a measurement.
{"formula": "CsCN7", "space_group": "P2_12_12_1", "property": "surface energy and band edges", "of": {"face": "(1 1 1)", "terminations": ["N (out of CsN2), with N at 0.33 Å, half a plane of N at 0.45 Å, N at 0.59 Å, N at 1.22 Å, CN (out of CsCN) at 1.38 Å, N at 1.54 Å, CsC (out of CsC2N) at 1.76 Å, Cs at 2.02 Å, N at 2.22 Å, 4 N at 2.52 Å, 2 N (out of 3 N) at 2.81 Å, 2 N at 3.25 Å, CsN (out of CsN2) at 3.63 Å, CN2 at 3.84 Å, N at 3.97 Å, 4 N at 4.10 Å, N at 4.23 Å, 3 N (out of 4 N) at 4.47 Å and N at 4.85 Å beneath it as cut", "N (out of 4 N), with N (out of CsN2) at 0.86 Å, N (out of 3 N) at 1.73 Å, CN (out of CsC2N) at 2.62 Å, Cs (out of CsCN) at 3.14 Å, 4 N at 3.65 Å, half a plane of N at 4.01 Å, CN2 at 4.29 Å, CsN (out of CsN2) at 4.49 Å and 2 N at 4.87 Å beneath it as cut"]}, "method": {"name": "r²SCAN on a slab", "program": "dft"}, "notes": ["The cut isn't flat, but goes round some atoms.", "The cut breaks 18.7 Cs–N (3.19 to 3.81 Å) bonds per nm², for the two new faces together.", "The slab's two sides differ, so its energy and stress are their means, and any pair of numbers is in the order of the terminations.", "The slab is bare and stoichiometric. A learned potential (PET-OMat) chose its cut and starting positions, from which r²SCAN relaxed it, with its middle held.", "The remaining notes are on the crystal's structure and ground state.", "The gap in r²SCAN is typically 20 to 30% too narrow, by our tests."], "caution": "Some of these results are doubtful; see the notes after them.", "structure": {"cell": {"a": 4.32, "b": 7.229, "c": 18.715}, "sites": [["Cs", "4a", 0.0808, 0.1415, 0.1723], ["C", "4a", 0.1746, 0.8425, 0.887], ["N", "4a", 0.0409, 0.0413, 0.4761], ["N", "4a", 0.0439, 0.4273, 0.9874], ["N", "4a", 0.0462, 0.0018, 0.8663], ["N", "4a", 0.0767, 0.6974, 0.8495], ["N", "4a", 0.1087, 0.1801, 0.4416], ["N", "4a", 0.1259, 0.2712, 0.6968], ["N", "4a", 0.1442, 0.4505, 0.6868]], "relaxed_in": "r²SCAN", "starting_structure": "a measured one from the Crystallography Open Database", "slab": {"atoms": 144, "thickness_A": 14.6, "surface_cell": {"a": 8.42, "b": 19.21, "gamma": 83.4}}}, "values": {"mean_surface_energy_J_per_m2": null, "ionisation_energy_eV": null, "electron_affinity_eV": null}, "ground_state": {"method": "r²SCAN", "program": "dft", "energy_above_hull_meV_per_atom": 363, "magnetic_order": "none"}, "notes_on_the_results": {"notes": ["More than 3.5 Å below the face, neighbouring atoms move 0.5 Å against each other as the slab relaxes, so it may no longer be a piece of this crystal. So its figures are unreliable, and none is given as a value."], "on_the_method": {"known_error": "None applies, since it gives no value."}}, "run_times": {"this_property": ["The learned potential PET-OMat, first guess at the structure, which DFT may not use (36 atoms): 25 s on 4 vCPUs (AMD EPYC).", "The learned potential PET-OMat, screening and relaxations of candidate slabs, 5 runs: from 8 s (at most 128 atoms) to 21 min (at most 128 atoms, 9 faces) on 16 vCPUs (AMD EPYC), summing to 51 min.", "r²SCAN relaxation in a fixed cell, 7 runs (cell with vacuum): from 23 s (36 atoms, 12 k-points, 11 steps) to 4.4 min (216 atoms, 2 k-points, 7 steps) on 16 vCPUs (Intel Xeon), summing to 15 min.", "r²SCAN single point, 13 runs: from 18 s (36 atoms, 15 k-points, cell with vacuum) to 6.8 min (216 atoms, 6 k-points, cell with vacuum) on 16 vCPUs (Intel Xeon), summing to 25 min.", "r²SCAN single point, 2 runs (36 atoms): 31 s (6 k-points, cell with vacuum) and 49 s (30 k-points) on 4 vCPUs (Intel Xeon).", "r²SCAN single point with band energies, 3 runs (cell with vacuum): from 80 s (72 atoms, 15 k-points, bands at 26 k-points) to 8.0 min (216 atoms, 6 k-points, bands at 11 k-points) on 16 vCPUs (Intel Xeon), summing to 14 min.", "r²SCAN single point with band energies, 2 runs (36 atoms, bands at 1 k-point): 36 s (15 k-points) and 39 s (18 k-points) on 4 vCPUs (Intel Xeon).", "HSE06 single point with band energies (36 atoms, 15 k-points, bands at 4 k-points): 58 s on 16 vCPUs (Intel Xeon).", "HSE06 single point, 3 runs (cell with vacuum): from 67 s (36 atoms, 6 k-points) to 4.1 min (144 atoms, 2 k-points) on 16 vCPUs (Intel Xeon), summing to 8.1 min.", "Together these used 30 vCPU-hours.", "These runs were for 4 cuts of its faces together."]}}